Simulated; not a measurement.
{"subject": "Diffusion of one Ga adatom on Al(111)", "series": ["Adatoms on Al(111), in which the adatom changes", "Ga adatoms on metals' close-packed faces, in which the substrate's metal changes"], "substrate": "The cell has Al₆₄ and one adatom, in 11.28 × 11.28 Å at 60°, and is 22.4 Å high. It was cut from the fcc crystal (a = 3.990 Å in r²SCAN+rVV10), with close-packed rows along x, and its lowest 32 atoms are held. The clean slab was relaxed in each semilocal method, also from one random shake, which found nothing lower by over 0.02 eV. No other reconstruction was tried, whatever the real face does.", "method": {"r²SCAN+rVV10": "Plane-wave PAW in the DFT code, with a cutoff of 450 eV (the middle of a smooth one), 3 × 3 k-points centred on Γ, Gaussian smearing of 0.15 eV extrapolated to zero, and a dipole correction. Sites and saddles were run without spin, unless a test of each found a lower magnetic state. Each site and saddle is converged to 0.03 eV/Å on DFT's own forces, and each saddle's DFT curvature along its path is negative or nearly zero, unless a doubt says otherwise. Forces had an SCF tolerance of 1e-6 eV an atom, which is looser than the default. Each energy had the default, and the program's search for lower electronic states.", "PBEsol": "Converged in the same way at its own lattice constant (+0.6%), with a cutoff of 420 eV. Its points began at r²SCAN+rVV10's, and it had no search of its own for other sites or paths.", "RPBE": "Converged in the same way at its own lattice constant (+1.9%), with a cutoff of 420 eV. Its points began at r²SCAN+rVV10's, and it had no search of its own for other sites or paths.", "search": "The learned potential PET-MAD-S v1.6.0, corrected to this case's 16 r²SCAN+rVV10 points, proposed the structures. From 6 unlike places it found 2 sites and traced 2 paths between sites, and 6 exchanges with one surface atom, of which DFT followed the lowest if it came within about 0.6 eV of the hops. Every energy here is DFT's, but which sites a saddle joins, and the stability of each point in other directions, rest on that corrected potential. An exchange that DFT didn't follow can still end far below the adatom's lowest site.", "left_out": "The energies have no zero-point or thermal part, and no spin–orbit coupling. The cell is neutral, and the surface has no defects but those named."}, "known_errors": ["Against 87 measured barriers on flat faces, mostly of metals, r²SCAN+rVV10's median error is 26% (0.08 eV), more often too high than too low, which misses our mark of 20%. Between cases that share an adatom or a substrate and differ by over 0.1 eV, it has the right order in 169 of 186 pairs, with a mean error of 47% of the mean difference. The measurements have errors too, and those of different laboratories sometimes differ severalfold. On the 67 that all three have, the median errors are 25% in r²SCAN+rVV10, 26% in PBEsol and 19% in RPBE.", "Against 26 measured adsorption energies of metal atoms, nearly all on metals, r²SCAN+rVV10's median error is 26% (0.53 eV; always guessing the measured median gives 15%), and it binds too strongly in 21. That misses our mark of 10%.", "A harder search from other starts, begun on another potential, was made for 24 random cases of this sort. It changed none of 31 barriers by over 0.03 eV, and 2 more had a value in only one of the searches. Rearranged structures are only met by chance, and it met one over 0.1 eV below the usual search's lowest in 1 of those cases. In one its lowest site was 1.6 eV (20%) higher.", "In 15 random cases on flat metals, two more layers with a finer k-mesh and more vacuum changed barriers by a mean of 0.01 eV (2% of their mean size) and at most 0.03 eV, and adsorption energies by a mean of 0.04 eV (1% or less of their mean size) and at most 0.14 eV. In 1 case the larger cell gave no barrier. In one more the two cells' lowest sites were unlike structures, 2.8 eV apart.", "In 11 random cases on flat metals, a wider cell changed barriers by a mean of 0.01 eV (3% of their mean size) and at most 0.07 eV, and adsorption energies by a mean of 0.04 eV (1% of their mean size) and at most 0.11 eV. In one more the two cells' lowest sites were unlike structures, 1.1 eV apart."], "meanings": "An adsorption energy is from the clean slab and the free atom, and is negative where the atom binds. A barrier for hopping is the highest saddle on the lowest route that was found from the adatom's lowest site to a copy of it, less that site's energy. A structure counts as rearranged, and not as a site, if an atom of the slab has left its place, or if the adatom lies over 2 Å below where it would touch the slab from above (by covalent radii).", "energies_eV": {"barrier for hopping, in the easiest direction": {"r²SCAN+rVV10": 0.058, "PBEsol": 0.047, "RPBE": 0.044}, "adsorption energy": {"r²SCAN+rVV10": -2.68, "PBEsol": -2.796, "RPBE": -2.179}}, "agreement_between_methods": ["The barrier for hopping spans 0.014 eV among these 3 methods, or 28% of their mean size.", "The adsorption energy spans 0.617 eV among these 3 methods, or 24% of their mean size.", "They agree on the sign of each energy that more than one of them gives."], "rates_per_second": {"about": "At 25, 100, 250 and 400 °C, for crossing one copy of that saddle from the site that its barrier counts from, by transition-state theory with no tunnelling or recrossing. Every method takes r²SCAN+rVV10's prefactors, which treat the adatom alone, on a held slab, as a quantum harmonic oscillator. The prefactors haven't been checked against measurements, and an error of 0.1 eV in a barrier changes a rate 49-fold at 25 °C and 5.6-fold at 400 °C.", "hopping, in the easiest direction": {"prefactor": "2.0e12, 2.0e12, 2.0e12, 2.0e12 (from vibrations of 2.4, 2.4 and 3.9 THz at the site, and 3.0 and 3.9 THz across the saddle)", "note": "The barrier is under 3 kT from 25 °C in r²SCAN+rVV10, PBEsol and RPBE. The motion is then no longer by separate hops, and the rate is only a scale.", "r²SCAN+rVV10": "2.1e11, 3.2e11, 5.4e11, 7.2e11", "PBEsol": "3.2e11, 4.6e11, 6.9e11, 8.8e11", "RPBE": "3.6e11, 5.0e11, 7.4e11, 9.2e11", "fastest_over_slowest": "1.7, 1.5, 1.4, 1.3"}}, "routes_in_r²SCAN+rVV10": {"barrier for hopping, in the easiest direction": "Routes of this height span the whole plane. On the corrected potential one of them has 2 moves, of 1.6 and 1.6 Å, and advances by (1.4, -2.4) Å."}, "sites_and_saddles_in_r²SCAN+rVV10": {"lowest site": {"place": "an hcp hollow (above an atom of the second layer)", "nearest_neighbours_A": "3 Al at 2.63", "height_over_the_clean_slab's_outermost_atom_A": 1.94, "most_displaced_atom_of_the_slab": "Al, by 0.10 Å", "adatom's_Hirshfeld_moment_muB": 0.0, "change_in_the_work_function_eV": 0.08, "atoms_around_the_adatom_A": "Ga 0.00 0.00 0.00; Al -1.48 0.86 -1.99; Al 0.01 -1.72 -1.99; Al 1.49 0.86 -1.99; Al -2.84 -1.64 -1.94; Al 0.00 3.29 -1.94; Al 2.85 -1.64 -1.94"}, "saddle of the hop": {"energy_over_the_lowest_site_eV": 0.058, "place": "0.4 Å from a bridge", "nearest_neighbours_A": "2 Al at 2.59, 1 Al at 2.79", "height_over_the_clean_slab's_outermost_atom_A": 1.96, "most_displaced_atom_of_the_slab": "Al, by 0.16 Å", "adatom's_Hirshfeld_moment_muB": 0.0, "change_in_the_work_function_eV": 0.1, "adatom's_rough_share_of_the_motion_along_the_path": 0.8, "atoms_around_the_adatom_A": "Ga 0.00 0.00 0.00; Al 1.54 -0.41 -2.04; Al -1.54 -0.41 -2.04; Al 0.00 2.03 -1.91; Al 0.00 -2.78 -1.91; Al 2.85 2.07 -1.97; Al -2.85 2.07 -1.97"}, "other site 1": {"energy_over_the_lowest_site_eV": 0.046, "place": "an fcc hollow (above no atom of the second layer)", "nearest_neighbours_A": "3 Al at 2.64", "height_over_the_clean_slab's_outermost_atom_A": 1.99, "most_displaced_atom_of_the_slab": "Al, by 0.08 Å", "adatom's_Hirshfeld_moment_muB": 0.0, "change_in_the_work_function_eV": 0.11, "atoms_around_the_adatom_A": "Ga 0.00 0.00 0.00; Al -1.47 -0.85 -2.02; Al 1.48 -0.85 -2.02; Al 0.01 1.71 -2.02; Al 0.01 -3.26 -1.99; Al -2.83 1.64 -1.99; Al 2.84 1.64 -1.99"}}, "clean_surface": {"work_function_eV": {"r²SCAN+rVV10": 4.14, "PBEsol": 4.09, "RPBE": 3.94}}, "free_atom": {"moment_muB": {"r²SCAN+rVV10": 1.0, "PBEsol": 1.0, "RPBE": 1.0}}, "run_times": ["r²SCAN+rVV10 relaxation of a bulk metal in the DFT code (1 atoms): 7 s on 8 vCPUs (AMD EPYC).", "r²SCAN+rVV10 relaxation of a clean slab (64 atoms): 74 s on 16 vCPUs (AMD EPYC).", "search for sites and paths on the learned potential PET-MAD-S v1.6.0 (65 atoms): 151 s on 8 vCPUs (AMD EPYC).", "r²SCAN+rVV10 single points that steer the search in the DFT code, 3 runs (65 atoms): 8 to 23 s each on one H100.", "search for sites and paths on the learned potential PET-MAD-S v1.6.0, corrected to the DFT points so far, 4 runs (65 atoms): 90 to 335 s each on 8 vCPUs (AMD EPYC, Intel Xeon).", "r²SCAN+rVV10 points that settle a minimum, and its search for lower states, in the DFT code, 2 runs (65 atoms): 30 to 45 s each on one H100.", "r²SCAN+rVV10 points that settle a saddle, and its search for lower states, in the DFT code, 2 runs (65 atoms): 27 to 62 s each on one H100.", "r²SCAN+rVV10 single point of a clean slab, with the search for lower states, in the DFT code (64 atoms): 85 s on 16 vCPUs (AMD EPYC).", "r²SCAN+rVV10 states of a free atom in the DFT code (1 atoms): 423 s on 8 vCPUs (Intel Xeon).", "r²SCAN+rVV10 single points for the adatom's vibrations in the DFT code, 2 runs (65 atoms): 14 to 15 s each on one H100.", "PBEsol relaxation of a bulk metal in the DFT code (1 atoms): 5 s on 8 vCPUs (AMD EPYC).", "PBEsol relaxation of a clean slab, 2 runs (64 atoms): 7 to 40 s each on 16 vCPUs (AMD EPYC).", "PBEsol single point of a clean slab, with the search for lower states, in the DFT code (64 atoms): 60 s on 16 vCPUs (AMD EPYC).", "PBEsol states of a free atom in the DFT code (1 atoms): 41 s on 8 vCPUs (AMD EPYC).", "PBEsol points that settle a minimum, and its search for lower states, in the DFT code, 2 runs (65 atoms): 19 to 20 s each on one H100.", "PBEsol points that settle a saddle, and its search for lower states, in the DFT code (65 atoms): 28 s on one H100.", "RPBE relaxation of a bulk metal in the DFT code (1 atoms): 6 s on 8 vCPUs (AMD EPYC).", "RPBE relaxation of a clean slab, 2 runs (64 atoms): 7 to 44 s each on 16 vCPUs (AMD EPYC).", "RPBE single point of a clean slab, with the search for lower states, in the DFT code (64 atoms): 57 s on 16 vCPUs (AMD EPYC).", "RPBE states of a free atom in the DFT code (1 atoms): 42 s on 8 vCPUs (AMD EPYC).", "RPBE points that settle a minimum, and its search for lower states, in the DFT code, 2 runs (65 atoms): 19 to 20 s each on one H100.", "RPBE points that settle a saddle, and its search for lower states, in the DFT code (65 atoms): 25 s on one H100."]}